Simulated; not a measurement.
{"formula": "C26H36Cd2N2S6", "space_group": "P-1", "property": "orbital make-up of the electronic states", "method": {"name": "r²SCAN+rVV10, with Löwdin's projections of the states", "program": "our DFT code", "known_error": "In our tests on 61 crystals, our DFT code and VASP agreed within 0.05 eV on a centre and 1 point on a share nine times in ten, but another choice of orbitals often changes a share by 10 to 60% of itself, and typically moves a centre by 0.1 eV, or by 0.3 for an early metal's d and 0.7 for a metal's p."}, "notes": ["Our DFT code projects the states on free atoms' orbitals, made orthogonal by Löwdin's method, and our own script averages over energy, so counts and shares are approximate.", "A shell's centre is the mean energy of the middle 80% of its filled states, over all its element's atoms, and its marks are the means around their 10% and 90% points. Its count includes its share of the bonds, so a formally empty shell has one too.", "In our tests against measurement (in arXiv:1505.05245 and arXiv:2007.11150), r²SCAN put the d states of Zn and Cd 1.6 to 3.2 eV too high.", "Energies are from the valence-band top, and states are counted down to −12 eV, or −17 for Cd 4d. A shell may have gaps between its marks, so its centre is a mean and needn't be a level. Weight in a distant band can pull a mark far out, and the centre too.", "The shares of the highest filled and the lowest empty state are means over any states that are degenerate with them. Those within 0.3 eV can differ, since a flatter band nearby can outweigh that state.", "The rest of the states lies in shells that aren't named, such as most elements' outer s, or in no orbital, as between the atoms. Most metals' empty p shells aren't projected on, so their neighbours' counts and shares take in part of that weight.", "The remaining notes are on the crystal's structure and ground state.", "The gap in r²SCAN+rVV10 is typically 20 to 30% too narrow, by our tests."], "caution": "Some of these results are doubtful; see the notes after them.", "structure": {"cell": {"a": 8.664, "b": 9.319, "c": 11.225, "alpha": 105.24, "beta": 107.44, "gamma": 102.08}, "sites": [["N", "2i", 0.1419, 0.0478, 0.2813], ["H", "2i", 0.0521, 0.8782, 0.8257], ["H", "2i", 0.0116, 0.1878, 0.8032], ["H", "2i", 0.1059, -0.0281, 0.7177], ["H", "2i", 0.0283, 0.8972, 0.0805], ["H", "2i", 0.0386, 0.2235, 0.3509], ["H", "2i", 0.1229, 0.4206, 0.1917], ["H", "2i", 0.1342, 0.501, 0.8345], ["H", "2i", 0.1941, 0.8472, 0.185], ["H", "2i", 0.1132, 0.9517, 0.427], ["H", "2i", 0.2471, 0.1501, 0.4914], ["H", "2i", 0.2507, 0.5959, 0.4593], ["H", "2i", 0.3348, 0.8067, 0.7726], ["H", "2i", 0.2278, 0.1547, 0.1584], ["H", "2i", 0.3124, 0.2719, 0.3309], ["H", "2i", 0.3686, 0.7229, 0.9648], ["H", "2i", 0.3219, 0.9945, 0.4225], ["H", "2i", 0.4446, 0.6462, 0.3459], ["H", "2i", 0.386, 0.111, 0.2742], ["Cd", "2i", 0.4031, 0.3669, 0.829], ["C", "2i", -0.0052, 0.1101, 0.2716], ["C", "2i", 0.069, 0.455, 0.1072], ["C", "2i", 0.0764, 0.5002, 0.9078], ["C", "2i", 0.0844, 0.8891, 0.1782], ["C", "2i", 0.1477, 0.4541, 0.0152], ["C", "2i", 0.2119, 1.0354, 0.4161], ["C", "2i", 0.2773, 0.1547, 0.2598], ["C", "2i", 0.3599, 0.5532, 0.4775], ["C", "2i", 0.407, 0.8929, 0.8719], ["C", "2i", 0.3858, 0.4711, 0.5663], ["C", "2i", 0.4273, 0.8449, 0.9812], ["C", "2i", 0.4788, 0.0497, 0.8887], ["C", "2i", 0.4707, 0.581, 0.4128], ["S", "2i", 0.2351, 0.4341, 0.6397], ["S", "2i", 0.3243, 0.3835, 0.0348], ["S", "2i", 0.4504, 0.1082, 0.7481]], "relaxed_in": "r²SCAN+rVV10", "starting_structure": "a measured one from the Crystallography Open Database"}, "values": {"filled_shells": {"N 2p": {"electrons_per_atom": 2.3, "centre_eV": -7.73, "lower_mark_eV": -9.1, "upper_mark_eV": -5.6}, "H 1s": {"electrons_per_atom": 0.7, "centre_eV": -6.83, "lower_mark_eV": -10.6, "upper_mark_eV": -4.8}, "Cd 4d": {"electrons_per_atom": 10.0, "centre_eV": -8.11, "lower_mark_eV": -8.5, "upper_mark_eV": -7.3}, "C 2p": {"electrons_per_atom": 2.9, "centre_eV": -5.95, "lower_mark_eV": -9.9, "upper_mark_eV": -2.3}, "S 3p": {"electrons_per_atom": 4.6, "centre_eV": -2.38, "lower_mark_eV": -6.0, "upper_mark_eV": -0.5}}, "shares_within_0.3_eV_of_the_valence_band_top_percent": {"S 3p": 63, "C 2p": 33, "Cd 4d": 1, "H 1s": 1, "the rest": 2}, "shares_within_0.3_eV_of_the_conduction_band_bottom_percent": {"C 2p": 74, "H 1s": 4, "S 3p": 4, "the rest": 18}, "shares_of_the_highest_filled_state_percent": {"S 3p": 66, "C 2p": 31, "Cd 4d": 1, "the rest": 2}, "shares_of_the_lowest_empty_state_percent": {"C 2p": 68, "H 1s": 7, "S 3p": 4, "the rest": 21}}, "ground_state": {"method": "r²SCAN+rVV10", "program": "our DFT code", "energy_above_hull_meV_per_atom": 146, "magnetic_order": "none"}, "notes_on_the_results": {"notes": ["What a shell has below the lowest energy that is counted, as in the 2s bands of N, O and F, is left out, so its count can be short. That limit may run through a band here, so the marks and centres of H 1s may depend on it.", "The remaining notes are on the crystal's structure and ground state.", "The crystal's relaxation moved far from the starting structure.", "Its volume ends 6% smaller than in the measured structure from which it began."]}, "run_times": {"this_property": ["Our DFT code, r²SCAN+rVV10 single point with density of states (72 atoms, 36 k-points, 294-point k-mesh for the density of states): 3.3 min on 16 vCPUs (AMD EPYC)."]}}